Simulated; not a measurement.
{"formula": "GaNpCl4", "space_group": "R-3m", "property": "relaxed structure and formation energy", "method": {"name": "r²SCAN+rVV10", "program": "dft", "known_error": "On compounds of Pa to Cm in our tests, with or without rVV10, it missed over 50 measured formation enthalpies by 0.07 to 0.08 eV per atom and 147 volumes by 2.2% on average."}, "notes": ["A learned potential took the relaxation's first steps, and DFT finished it. No distortion of lower symmetry was looked for, except any that an order of spins or orbitals brings, so the crystal may be unstable against one.", "The values with spin–orbit coupling rest on a further run, with no atom moved and the spins started along c. All the others leave it out. With Pa to Cm we haven't tested the coupling's effect on the formation energy against measurement, and it can differ much between functionals and between programs.", "The hull is built from a list of measured and predicted phases of these elements, in the same method. Most of those were relaxed by a learned potential and then loosely by DFT, which in a few left the potential's cell as it was.", "In our tests the cohesive energies of Th to Cm missed by up to 1 eV per atom.", "A label such as Cl1 counts that element's sites, in the structure's order.", "Our list of phases has no other structure of this formula, so none was compared.", "A partly filled 5f shell has several states in r²SCAN, and a calculation can end in one that is up to 0.1 eV per atom above the lowest, with another gap and another ranking of the magnetic orders.", "The moments on neptunium are the spins alone, without the orbital moment, which opposes the spin and is usually as large or larger. The real moments on neptunium, and their order, may be quite different, or they may vanish.", "Neptunium has no stable isotope, so this crystal is radioactive.", "r²SCAN+rVV10 can choose the wrong magnetic order, or give one to a crystal that really has none."], "caution": "Some of these results are doubtful; see the notes after them.", "structure": {"cell": {"a": 4.887, "c": 23.773}, "sites": [["Ga", "3a", 0, 0, 0], ["Np", "3b", 0, 0, 0.5], ["Cl", "6c", 0, 0, 0.1364], ["Cl", "6c", 0, 0, 0.3848]], "relaxed_in": "r²SCAN+rVV10", "before_relaxation": {"source": "a calculated one from the Alexandria database", "space_group": "C2/c", "cell": {"a": 18.079, "b": 4.246, "c": 12.578, "beta": 121.93}, "sites": [["Ga", "4e", 0, 0.2446, 0.25], ["Np", "4c", 0.25, 0.25, 0], ["Cl", "8f", 0.085, 0.2652, 0.9459], ["Cl", "8f", 0.2008, 0.2493, 0.3333]]}}, "values": {"formation_energy_eV_per_atom": -1.877, "energy_above_hull_meV_per_atom": 126, "cohesive_energy_eV_per_atom": 4.08, "band_gap_eV": 1.7, "density_g_per_cm3": 4.54, "volume_Å3_per_atom": 27.32, "magnetic_order": "ferromagnetic", "kind_of_order_is_decided_in_this_method": false, "net_moment_μB_per_formula_unit": 4.0, "formation_energy_with_spin_orbit_eV_per_atom": -1.832, "band_gap_with_spin_orbit_eV": 1.6, "dimensions_of_bonding": 3, "is_polar": false, "nearest_neighbours_Å": {"Np–Cl": 2.74, "Ga–Cl": 3.08}, "neighbours": {"Ga": "8 Cl (6 at 3.08 and 2 at 3.24 Å) [GaCl₈ cube]", "Np": "8 Cl (2 at 2.74 and 6 at 2.91 Å) [NpCl₈ cube]", "Cl1": "3 Np at 2.91 Å and 1 Ga at 3.24 Å", "Cl2": "1 Np at 2.74 Å and 3 Ga at 3.08 Å"}, "lowest_mixture_of_other_formulas": [{"formula": "NpCl3", "space_group": "P6_3/m", "share_of_atoms": 0.667, "formation_energy_eV_per_atom": -2.533, "structure_is_from": "the Materials Project"}, {"formula": "GaCl2", "space_group": "C2/m", "share_of_atoms": 0.25, "formation_energy_eV_per_atom": -1.258, "structure_is_by_analogy": true}, {"formula": "Ga", "share_of_atoms": 0.083}], "energy_above_that_mixture_meV_per_atom": 126}, "notes_on_the_results": {"notes": ["The crystal's relaxation moved far from the starting structure.", "The crystal's relaxation began in space group C2/c with 12 atoms in the primitive cell, and ended within 0.03 Å of the higher symmetry of space group R-3m.", "Through its 8 Cl, Ga shares edges with 6 Ga and 6 Np. Through its 8 Cl, Np shares edges with 6 Ga and 6 Np.", "The crystal's strongest bonds, judged by their lengths, formed layers before its relaxation, and now form a three-dimensional network. A bond that joins them, Np–Cl, has shortened from 4.72 to 2.91 Å.", "The formation energy is relative to α-Ga, α-Np and Cl₂ molecules.", "The GaCl₂ in the mixture lies 30 meV per atom below a measured form, which is in space group Pnna (COD 2107309).", "The magnetic order is undecided, since the lowest states are too close to rank with confidence.", "Whether the band gap is direct is left open, since the calculated cell, of 12 atoms, is nearly 2 copies of a smaller one, whose bands it folds together. r²SCAN puts the filled 5f levels of neptunium too high and the empty ones too low, so the real gap may be much wider than r²SCAN's, as it was by 1.5 to 2 eV in our tests of three dioxides."]}, "run_times": {"relaxation_and_ground_state": ["The learned potential PET-OMat, first guess at the structure, which DFT may not use (12 atoms): 14 s on 4 vCPUs (AMD EPYC).", "r²SCAN+rVV10 single point, 13 runs (spin-polarised): from 36 s (6 atoms, 240 k-points) to 5.4 min (24 atoms, 18 k-points, light settings) on 16 vCPUs (Intel Xeon), summing to 32 min.", "r²SCAN+rVV10 single point, 6 runs (spin-polarised, light settings): from 4.4 min (12 atoms, 24 k-points) to 13 min (24 atoms, 8 k-points) on 4 vCPUs (Intel Xeon), summing to 45 min.", "r²SCAN+rVV10 relaxation, 4 runs (spin-polarised): from 3.5 min (12 atoms, 36 k-points, 2 steps) to 16 min (24 atoms, 24 k-points, 12 steps) on 16 vCPUs (Intel Xeon), summing to 44 min.", "r²SCAN+rVV10 relaxation, 2 runs (spin-polarised, 2 steps): 2.8 min (12 atoms, 128 k-points) and 16 min (24 atoms, 64 k-points) on 32 vCPUs (Intel Xeon).", "r²SCAN+rVV10 relaxation, with its SCF unconverged, 2 runs (spin-polarised): 3.4 min (12 atoms, 128 k-points) and 8.2 min (24 atoms, 64 k-points) on 16 vCPUs (Intel Xeon).", "r²SCAN+rVV10 single point with band energies, 3 runs (12 atoms, spin-polarised): from 74 s (16 k-points, bands at 16 k-points) to 5.3 min (128 k-points, bands at 28 k-points) on 16 vCPUs, summing to 12 min.", "r²SCAN+rVV10+SOC single point with band energies (12 atoms, 16 k-points, bands at 16 k-points): 9.8 min on 16 vCPUs (Intel Xeon).", "Together these used 42 vCPU-hours."]}}